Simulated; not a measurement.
{"formula": "C7H5Cl5OTi", "space_group": "P-1", "property": "Bader charges", "method": {"name": "r²SCAN+rVV10, with Bader's analysis of the density", "program": "our DFT code", "known_error": "In our tests on over 100 crystals, our DFT code's and VASP's mean charges of an element differed by 0.01 e in the median, and by about 0.3 e at most, in perchlorates, where our DFT code's match a calculation with all the electrons."}, "notes": ["Sites are numbered by element in the order of the structure's list, and are given only where an element's atoms differ by 0.05 e or more.", "A Bader charge is not an oxidation state: in a salt it's usually smaller, and in an alloy it also counts how the atoms share the space.", "Our own script averages the atoms' charges, and gives any maximum of the density on a bond between two like atoms of a non-metal or metalloid to those atoms.", "The remaining notes are on the crystal's structure and ground state.", "In a crystal of molecules, the gap in r²SCAN+rVV10 was typically 35 to 45% narrower than by G₀W₀ in our tests."], "structure": {"cell": {"a": 8.116, "b": 8.806, "c": 9.329, "alpha": 64.35, "beta": 77.73, "gamma": 72.7}, "sites": [["Ti", "2i", 0.0541, 0.3137, 0.4308], ["H", "2i", 0.1226, 0.7421, 0.0618], ["H", "2i", 0.1557, 1.0139, 0.829], ["H", "2i", 0.2978, 0.1255, 0.1283], ["H", "2i", 0.3296, 0.3961, 0.8953], ["H", "2i", 0.4457, 0.0798, 0.7364], ["C", "2i", 0.2484, 0.7726, 0.0187], ["C", "2i", 0.2675, 0.9243, 0.8898], ["C", "2i", 0.3631, 0.5041, 0.2364], ["C", "2i", 0.3938, 0.657, 0.0976], ["C", "2i", 0.4243, 0.1547, 0.086], ["C", "2i", 0.4309, 0.9608, 0.8377], ["C", "2i", 0.4418, 0.3063, 0.9556], ["O", "2i", 0.2227, 0.4647, 0.2733], ["Cl", "2i", 0.0278, 0.6891, 0.7817], ["Cl", "2i", 0.143, 0.392, 0.6253], ["Cl", "2i", 0.1457, 0.8068, 0.3841], ["Cl", "2i", 0.2705, 0.0814, 0.4854], ["Cl", "2i", 0.4688, 0.6232, 0.6454]], "relaxed_in": "r²SCAN+rVV10", "starting_structure": "a measured one from the Crystallography Open Database"}, "values": {"mean_charges_e": {"Ti": 2.12, "H": 0.09, "C": 0.14, "O": -1.23, "Cl": -0.47}, "charges_of_unlike_sites_e": {"C1": -0.02, "C2": 0.0, "C3": 1.07, "C4": 0.01, "C5": -0.01, "C6": -0.03, "C7": -0.03, "Cl1": -0.52, "Cl2": -0.63, "Cl3": -0.54, "Cl4": -0.49, "Cl5": -0.14}, "mean_basin_volumes_Å3": {"Ti": 8.1, "H": 6.7, "C": 10.7, "O": 13.8, "Cl": 29.9}}, "ground_state": {"method": "r²SCAN+rVV10", "program": "our DFT code", "energy_above_hull_meV_per_atom": 150, "magnetic_order": "none"}, "notes_on_the_results": {"notes": ["The basins leave out 2% of the cell, where the density is under 0.001 electrons per bohr³."]}, "run_times": {"this_property": ["Our DFT code, r²SCAN+rVV10 single point with Bader charges (38 atoms, 80 k-points): 28 s on 16 vCPUs (AMD EPYC)."]}}